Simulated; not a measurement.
{"formula": "Sc2IrGe3", "space_group": "Cm", "property": "Mössbauer parameters", "of": {"nucleus": "193Ir"}, "method": {"name": "r²SCAN", "program": "dft", "known_error": "These runs use's own PAW data, which differ from the ground state's."}, "notes": ["Spin–orbit coupling is left out, which can move the gradients at and beside Ir. In our tests it moved some heavy elements' by next to nothing, and Bi's in Bi₂Se₃ by over half."], "structure": {"cell": {"a": 9.837, "b": 4.254, "c": 6.552, "beta": 129.26}, "sites": [["Sc", "2a", 0, 0, 0], ["Sc", "2a", 0.1154, 0, 0.6127], ["Ir", "2a", 0.3793, 0, 0.5763], ["Ge", "2a", 0.3907, 0, 0.2047], ["Ge", "2a", 0.6868, 0, 0.9516], ["Ge", "2a", 0.7273, 0, 0.4026]], "relaxed_in": "r²SCAN", "starting_structure": "a calculated one from the Alexandria database"}, "values": {"sites": {"Ir": {"isomer_shift_mm_per_s": 0.44, "quadrupole_splitting_mm_per_s": -1.39, "Vzz_1e21_V_per_m2": -8.96, "asymmetry": 0.16, "Vzz_axis": "along b"}}}, "ground_state": {"method": "r²SCAN", "program": "dft", "energy_above_hull_meV_per_atom": 105, "magnetic_order": "none"}, "notes_on_the_results": {"notes": ["The parameters are for atoms at rest. Velocities are for the γ ray of 73 keV. The splitting has the sign of eQVzz, for the ground level's tabulated quadrupole moment Q of +751 mb (Stone, IAEA, INDC(NDS)-0833, 2021).", "By Löwdin's projections in the DFT code, Ir's d orbitals hold 8.13 electrons, and dxy + dx²−y² − (dxz + dyz)/2 − dz² is +0.01, with z along the axis of Vzz. These counts move charge from anions to cations, so they compare only between sites with like neighbours, and to about 0.03 electron. A positive imbalance makes Vzz more positive, but uneven p orbitals, which aren't counted, often outweigh it.", "The isomer shift is against Ir metal, from the density at the nucleus by a straight line that is fitted to the measured shifts of 7 sites. So few sites make the known error itself unsure, and five of them are complex ions, which we calculated in salts of our own choice."]}, "run_times": {"this_property": ["r²SCAN single point with electric field gradients (6 atoms, 3,840 k-points): 2.8 min on 4 vCPUs (Intel Xeon).", "r²SCAN single point with electric field gradients on a coarser k-mesh as a check (6 atoms, 1,792 k-points): 2.6 min on 4 vCPUs (Intel Xeon).", "r²SCAN single point (6 atoms, 864 k-points): 80 s on 4 vCPUs (Intel Xeon).", "Together these used 27 vCPU-minutes."]}}